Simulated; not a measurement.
{"formula": "LaNiPtAl", "space_group": "R3m", "property": "relaxed structure and formation energy", "method": {"name": "r²SCAN", "program": "dft", "known_error": "On alloys and other crystals with few anions or none in our tests, it missed measured formation enthalpies by 0.05 eV per atom and volumes by 1.5% on average. Its competing phases and elements may have used any of our builds. Put on one zero, their energies agreed within 0.13 meV per atom in nine of ten, but about one magnetic run in fifty ended in another state."}, "notes": ["A learned potential took the relaxation's first steps, and DFT finished it. No distortion of lower symmetry was looked for, except any that an order of spins or orbitals brings, so the crystal may be unstable against one.", "The values with spin–orbit coupling rest on a further run, with no atom moved. All the others leave it out.", "The hull is built from a list of measured and predicted phases of these elements, in the same method. Most of those were relaxed by a learned potential and then loosely by DFT, which in a few left the potential's cell as it was.", "In our tests the cohesive energies of 22 transition metals missed by 0.4 eV per atom on average, and a compound carries its elements' errors in proportion.", "The states at the Fermi level are averaged over about 0.1 eV.", "The formation energy is relative to double hcp La, ferromagnetic fcc Ni, fcc Pt and fcc Al.", "Our list of phases has no other structure of this formula, so none was compared."], "values": {"formation_energy_eV_per_atom": -0.865, "energy_above_hull_meV_per_atom": 110, "cohesive_energy_eV_per_atom": 5.33, "band_gap_eV": 0.0, "states_at_fermi_level_per_eV_per_atom": 0.6, "unenhanced_sommerfeld_coefficient_mJ_per_K2_per_mol_of_atoms": 1.41, "density_g_per_cm3": 8.78, "volume_Å3_per_atom": 19.85, "magnetic_order": "none", "formation_energy_with_spin_orbit_eV_per_atom": -0.857, "band_gap_with_spin_orbit_eV": 0.0, "states_at_fermi_level_with_spin_orbit_per_eV_per_atom": 0.55, "dimensions_of_bonding": 3, "is_polar": true, "nearest_neighbours_Å": {"Ni–Al": 2.51, "Pt–Al": 2.53, "La–Ni": 3.02}, "neighbours": {"La": "4 Ni (1 at 3.02 and 3 at 3.19 Å), 4 Pt (1 at 3.07 and 3 at 3.15 Å) and 6 Al (3 at 3.51 and 3 at 3.54 Å)", "Ni": "3 Al at 2.51 Å, 3 Pt at 2.68 Å and 4 La (1 at 3.02 and 3 at 3.19 Å)", "Pt": "3 Al at 2.53 Å, 3 Ni at 2.68 Å and 4 La (1 at 3.07 and 3 at 3.15 Å)", "Al": "3 Ni at 2.51 Å, 3 Pt at 2.53 Å and 6 La (3 at 3.51 and 3 at 3.54 Å) [icosahedron]"}, "lowest_mixture_of_other_formulas": [{"formula": "NiAl", "space_group": "Pm-3m", "share_of_atoms": 0.5, "formation_energy_eV_per_atom": -0.676, "structure_is_from": "the Materials Project"}, {"formula": "LaPt", "space_group": "Cmcm", "share_of_atoms": 0.5, "formation_energy_eV_per_atom": -1.273, "structure_is_from": "the Materials Project"}], "energy_above_that_mixture_meV_per_atom": 110}, "structure": {"cell": {"a": 4.264, "c": 15.132}, "sites": [["La", "3a", 0, 0, 0], ["Ni", "3a", 0, 0, 0.1994], ["Pt", "3a", 0, 0, 0.7968], ["Al", "3a", 0, 0, 0.5013]], "relaxed_in": "r²SCAN", "before_relaxation": {"source": "a calculated one from the Alexandria database", "space_group": "R3m", "cell": {"a": 4.312, "c": 14.972}, "sites": [["La", "3a", 0, 0, 0], ["Ni", "3a", 0, 0, 0.1996], ["Pt", "3a", 0, 0, 0.7963], ["Al", "3a", 0, 0, 0.5004]]}}, "notes_on_the_results": {"notes": ["No lower state came from starting with parallel or opposed spins."]}, "run_times": {"relaxation_and_ground_state": ["The learned potential PET-OMat, first guess at the structure, which DFT may not use (4 atoms): 15 s on 4 vCPUs (AMD EPYC).", "r²SCAN single point, 8 runs: from 11 s (4 atoms, 448 k-points, light settings) to 62 s (8 atoms, 224 k-points, spin-polarised, light settings) on 4 vCPUs (Intel Xeon), summing to 3.1 min.", "r²SCAN single point (8 atoms, 256 k-points, spin-polarised, light settings): 10 s on 16 vCPUs (AMD EPYC).", "r²SCAN relaxation (4 atoms, 675 k-points, 6 steps): 29 s on 4 vCPUs (Intel Xeon).", "r²SCAN relaxation (4 atoms, 3,125 k-points, 6 steps): 12 s on 16 vCPUs (AMD EPYC).", "r²SCAN single point with band energies (4 atoms, 675 k-points, bands at 317 k-points): 22 s on 4 vCPUs (Intel Xeon).", "r²SCAN single point with density of states (4 atoms, 1,960 k-points): 30 s on 4 vCPUs (Intel Xeon).", "r²SCAN+SOC single point with density of states (4 atoms, 1,960 k-points): 23 s on 16 vCPUs (AMD EPYC).", "Together these used 31 vCPU-minutes."]}}